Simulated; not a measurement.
{"formula": "Ni2Al9", "space_group": "P2_1/c", "property": "optical response and colour of a metal", "method": {"name": "r²SCAN", "program": "dft", "known_error": "In our tests on 21 metals, its reflectance near 633 nm missed the measured one by 4 percentage points in the median, but by 19 to 28 in copper, TiN and AuAl₂, and in an earlier test by 38 in VN."}, "notes": ["The spectrum is that of independent particles, without local fields or spin–orbit coupling. The free electrons' damping isn't calculated, but taken as 0.1 eV. The transitions between bands are smeared by 0.1 eV, and their lifetimes, which would smooth peaks and dips, are left out.", "A reflectance is a flat surface's at normal incidence, and the colour is that of its mirror reflection in daylight. They and ε are means over polarisations. The film is free-standing and has that mean ε, and the sunlight is AM1.5G. The sphere is far smaller than the wavelength, and a value for a range is a mean over photon energy.", "The lowest plasmon is taken as the first energy at which ε₁ rises through zero with an ε₂ under 2, or under 5 if that zero is sharp. The strongest peak of energy loss can lie far higher. Over 8 eV ε₁ often grazes zero, so the plasmon can be many eV wide, and another zero could have counted. Its energy hasn't been tested against measurement."], "structure": {"cell": {"a": 6.154, "b": 6.205, "c": 8.614, "beta": 96.62}, "sites": [["Ni", "4e", 0.2658, 0.1217, 0.8354], ["Al", "2a", 0, 0, 0], ["Al", "4e", 0.089, 0.7121, 0.2322], ["Al", "4e", 0.2076, 0.1109, 0.5443], ["Al", "4e", 0.3907, 0.7013, 0.4941], ["Al", "4e", 0.4035, 0.0264, 0.2667]], "relaxed_in": "r²SCAN", "starting_structure": "a guess, made by putting other elements into another crystal's structure, and relaxing or resizing it with learned potentials"}, "values": {"unscreened_plasma_energy_of_free_electrons_eV": 4.83, "least_unscreened_plasma_energy_over_polarisations_eV": 4.25, "polarisation_of_plasmon_and_onset": "in the direction in which the crystal conducts best", "lowest_plasmon_eV": 17.31, "interband_onset_eV": null, "reflectance_percent": {"450 nm": 73, "550 nm": 72, "633 nm": 70, "650 nm": 70}, "permittivity_at_633_nm": {"ε1": -11, "ε2": 41}, "interband_ε2": {"0.5 eV": 112, "0.75 eV": 78, "1 eV": 66, "1.25 eV": 55, "1.5 eV": 47, "2 eV": 40, "3 eV": 18, "5 eV": 5.6}, "plasmonic_quality_−ε1/ε2_at_633_nm": 0.28, "colour_CIELAB": {"L*": 88, "a*": -1, "b*": -1, "C*": 2}, "sunlight_absorbed_by_an_opaque_piece_percent": 28, "daylight_through_a_10_nm_film_percent": 9, "width_of_hyperbolic_range_eV": 0.0, "absorption_of_a_small_sphere_in_water_um2_per_um3": {"400 to 700 nm": 7.5, "700 to 1350 nm": 2.6}, "mean_interband_ε2_from_800_to_2500_nm": 68}, "ground_state": {"method": "r²SCAN", "program": "dft", "energy_above_hull_meV_per_atom": 10, "magnetic_order": "none"}, "notes_on_the_results": {"notes": ["The free electrons' plasma energy is 4.83 eV (5.5 at 15° from c, 4.6 at 22° from a and 4.2 along b). The plasmon is given for light polarised in the direction in which the crystal conducts best. With the transitions between bands, the lowest plasmon lies at 17.31 eV, where that polarisation's ε₁ rises through zero and ε₂, with the free electrons' part, is 0.24.", "For light polarised in the direction in which the crystal conducts best, the ε₂ of the transitions between bands is already over 1 at 0.3 eV, the lowest energy that is looked at, so no onset is given. A clear window, in which it stays under 1 just above the plasmon, is looked for only where the plasmon lies under 5 eV.", "At 633 nm, depending on the polarisation, the reflectance runs from 66 to 72%, a contrast of 6 points.", "The absorption of a small sphere of it in water has no strong, clear peak between 0.5 and 5 eV, but rises to 54 μm² per μm³ by 5 eV. The sphere's plasmon needs ε₁ near −3.5 and a small ε₂.", "From 0.75 eV to 1.42 eV, ε₁ is negative for one polarisation and positive for another. But to count as hyperbolic it has to be larger in size than ε₂ in both, and no such range is 0.05 eV wide. Within that stretch it comes nearest at 0.88 eV, where ε is −51 + 85i at 13° from c and 3.6 + 66i along b."]}, "run_times": {"this_property": ["r²SCAN single point with independent-particle optics (22 atoms, 200 k-points, 120 empty bands): 32 min on 16 vCPUs (AMD EPYC)."]}}